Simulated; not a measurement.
{"formula": "Hf2ON2", "space_group": "I4/mmm", "property": "point defect", "of": {"defect": "C on N's site"}, "method": {"name": "HSE06 supercell at one k-point, with the atoms held where r²SCAN left them after a search in PBEsol, and corrected for its size", "program": "VASP 6.6.1, with our DFT code for the band gap and the permittivities, and pydefect 0.10.1 for the correction", "known_error": "Only two deep acceptors' levels were checked, which were 0.06 and 0.13 eV deeper than measured."}, "notes": ["Charges from +3 to −1 were calculated, in a supercell of 60 atoms whose images lie 10.9 Å apart. There, at one mean-value k-point, away from Γ, VASP relaxed 14 defect structures with PBEsol, and then, with r²SCAN, the best at each charge that the defect held. A relaxation stops, often at its first step in the second functional, once it is predicted to gain under 4 meV more in the first or 8 meV in the second, and that gain is counted. One that runs out of steps may have up to 50 meV left. The size correction (after Kumagai and Oba) uses a static permittivity of 6.4 to 15.0 by axis.", "Each charge's spin was chosen in PBEsol, at a k-point that splits degenerate levels, so a higher one may be the true one. Only the nearest neighbours are listed, so longer bonds may be left out.", "The remaining notes are on the crystal's structure and ground state.", "The gap in r²SCAN is typically 20 to 30% too narrow, by our tests."], "caution": "Some of these results are doubtful; see the notes after them.", "structure": {"cell": {"a": 3.991, "c": 10.852}, "sites": [["Hf", "4e", 0, 0, 0.179], ["O", "2a", 0, 0, 0], ["N", "4d", 0, 0.5, 0.25]], "relaxed_in": "r²SCAN", "starting_structure": "a calculated one from the Open Quantum Materials Database"}, "values": {"host_band_gap_eV": 3.02, "stable_charges": [1, 0, -1], "transition_levels": [{"charges": "+1/0", "above_valence_band_eV": 0.42, "below_conduction_band_eV": 2.61}, {"charges": "0/-1", "above_valence_band_eV": 1.06, "below_conduction_band_eV": 1.96}]}, "ground_state": {"method": "r²SCAN", "program": "our DFT code", "energy_above_hull_meV_per_atom": 46, "magnetic_order": "none"}, "notes_on_the_results": {"notes": ["VASP then ran HSE06 on five of the defect's structures and on the perfect cell, with the atoms held. Those are the states that were stable in r²SCAN or might become so, and the hybrid hasn't tested any other charge. The valence-band top is the perfect cell's highest level, moved by r²SCAN's step from its k-point to the true top, and the gap of 3.0 eV is HSE06's by our DFT code. These values leave out spin–orbit coupling, which hardly changes the ground state's gap.", "As the Fermi level rises through the gap, the defect's charge goes from +1 to 0, then −1. (+1/0) lies 0.42 eV above the valence-band top and 2.61 eV below the conduction-band bottom. (0/−1) lies 1.06 eV above the valence-band top and 1.96 eV below the conduction-band bottom.", "Counting from the valence-band top, the study from r²SCAN's energies, in the same gap, has (+2/+1) at 0.11 eV; (+1/0) at 0.52 eV; (0/−1) at 1.06 eV.", "At a charge of −1, it has 4 Hf at 2.13 Å, where N had 4 Hf at 2.14 Å. At a charge of 0, with one unpaired electron and 56% of the atoms' spin on one C, it has 4 Hf at 2.19 Å, where N had 4 Hf at 2.14 Å. At a charge of +1, with two unpaired electrons and 42% of the atoms' spin on one C, it has 4 Hf at 2.22 Å, where N had 4 Hf at 2.14 Å.", "HSE06 often makes so wide a gap too narrow, by a few tenths of an eV or, in the widest, by over 2 eV, so levels may lie further from one edge or both than is given, and one just inside the true gap may be missed.", "The remaining notes are on the crystal's structure and ground state.", "The crystal's relaxation began in space group C2/m with 5 atoms in the primitive cell, and ended within 0.03 Å of the higher symmetry of space group I4/mmm.", "The crystal lies 46 meV per atom above another structure of this formula, one from the Materials Project in space group P1."]}, "run_times": {"this_property": ["Our DFT code, r²SCAN single point, 2 runs (5 atoms): 4 s (128 k-points) and 6 s (512 k-points) on 4 vCPUs (AMD EPYC).", "Our DFT code, HSE06 single point with band energies (5 atoms, 128 k-points, bands at 5 k-points): 42 s on 16 vCPUs (AMD EPYC).", "Our DFT code, r²SCAN single point with band energies (5 atoms, 243 k-points, bands at 4 k-points): 5 s on 4 vCPUs (AMD EPYC).", "Our DFT code, r²SCAN DFPT Γ-point phonons, permittivity and Born charges with their ground state (5 atoms, 192 k-points, 768-point k-mesh for the field's response in a reduced basis, 2,160-point k-mesh for the sum of the electric susceptibility): 2.3 min on 16 vCPUs (AMD EPYC).", "pydefect, finite-size charge corrections, 25 runs: 2 to 4 s each on 4 vCPUs, summing to 68 s.", "Its runs, timed or not, include those on the perfect crystal, and the semilocal search for the defect's structures."]}}